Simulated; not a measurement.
{"case": "H as an interstitial at the interface of NiGe(212) on Ge(001)", "method": "The results below are calculated by density functional theory, and not measured. Each follows the name of its functional. The learned potential PET-MAD relaxed 332 starting structures. From its lowest, the roomiest holes and displacements of the best, r²SCAN in our DFT code (PAW, 500 eV, Gaussian smearing of 0.1 eV) relaxed 39 to 0.02 eV/Å on a shifted 3×3 k-mesh, and gave the listed sites' values on 6×5. The slab has a dipole correction. Its two ends are held, at the distance that PET-MAD's relaxation or else the clean cell gave, unless r²SCAN's stress across it was over 0.3 GPa and so reset that. HSE06, also in our DFT code, ran on the whole cell at r²SCAN's structures. Its value is its difference from r²SCAN on 2×2, added to r²SCAN's. Taking that on 2×2 with another shift instead moves the energies and shifts that are given by up to 0.01 eV. For 2 of HSE06's sites our DFT code warned that a state with a gap or unpaired electrons might lie lower, which wasn't pursued. Band edges are the bulk crystal's in the same functional, placed in the cell by the potential at its atoms. For the lower density, only each region's lowest site, and any undistorted rival of a distorted one, were relaxed again by r²SCAN in a wider cell, with spin where they had it and values on 2×4. The meshes leave a change of under about 0.03 eV between the densities unresolved. A site has spin only where a moment is given. Nothing has spin–orbit coupling.", "check_against_measurements": "This method failed its check against measurements: r²SCAN missed 14 segregation and partition energies at silicides and germanides by 0.46 eV (root mean square), against 0.28 eV for guessing zero, though nearly all of those rest on one study each and about half weren't at equilibrium. Its shifts at the lowest site missed 22 measured changes in the effective barrier, mostly at unknown densities of dopant, by 0.26 eV, against 0.29 eV for guessing no change, and had the right sign for only 11 of the 15 that were 0.1 eV or more. No measurement tested the segregation energy from the semiconductor's interior, which site is lowest, the barriers themselves, or any value in HSE06 or at the lower density.", "numerical_checks": "In 24 cases at contacts, r²SCAN single points in VASP came within 0.08 eV of our DFT code's for one segregation energy each and any shift, and a finer k-mesh moved those by up to 0.04 eV. A longer search found no lower site for that energy but for a form of Se in Si that only a dense sheet can take. A slab thinner by a fifth moved four dopants' energies at one contact by up to 0.07 eV from the semiconductor's interior and 0.13 eV from the metal's.", "limits": "This is one ordered interface at 0 K, with one dopant atom in each cell. It has no steps, dislocations, vacancies, clusters or second phases, which can dominate a real sample, and nothing tests whether so much of the dopant would dissolve.", "interface": "Calculated figures here are r²SCAN's, unless another method is named. NiGe (MnP type, space group Pnma, with a = 5.31, b = 3.45 and c = 5.80 Å before straining) is laid with its (212) face on Ge(001), and its [−1 0 1] direction along the semiconductor's [1 −1 0]. The semiconductor has r²SCAN's own lattice, and the contact is strained to fit it, by +2.1% along that direction and +1.1% across it, with a shear strain of 2.2%. That leaves it under a mean tension of 3.5 GPa, which a relaxed film lacks. That stress lowers a dopant's energy inside the contact by about 0.11 eV for each 5 Å³ that it adds, and does the opposite for one that shrinks the crystal. This orientation was picked because it fits a small cell, and needn't be the one in which a real film grows. The Ge ends in a plane of 3 Ge (a whole one has 4), with 1 bond between those atoms. The next plane has 1 Ni, and the one over it 4 Ni and 4 Ge. At the interface, 1 Ni lies off the contact's own sites, and is counted with it. The bonds from the semiconductor to the contact, up to 1.2 times the sum of the covalent radii, are 10 Ge–Ni of 2.33 to 2.55 Å and 3 Ge–Ge of 2.63 to 2.83 Å. The slab has 30 Å of the semiconductor under 17 Å of the contact. The contact's far face is held on the strained crystal's sites, and is bare. Hydrogen closes every bond of the semiconductor's far face. The learned potential PET-MAD searched over where each crystal ends and how the two lie, with single atoms of Ni and Ge added or removed, and r²SCAN relaxed 10 of its lowest structures. The lowest of those was taken. Short anneals with that potential then found no lower arrangement of the same atoms. The search may have missed a lower structure, and kept only abrupt ones, so any mixing or further reaction of the two crystals is left out. The structure wasn't compared with a measured one.", "definitions": "The segregation energy is that of the cell with H on the lowest site found at the interface, less that with it on the lowest found in one side's interior, both as an interstitial. It is negative where the dopant prefers the interface, which reaches from about 3.6 Å under the boundary to 3.9 Å over it. The boundary is the height at which Ge, below, meets NiGe. The energies in sites count from that lowest site at the interface. Every cell is neutral and has one dopant, so in an interior too the dopants form a sheet. Its carriers can pass to the other side, 1 to 2 nm away, so that reference isn't a bulk crystal's at a set Fermi level. The shift is the doped cell's barrier for electrons less the clean cell's, from the electrostatic potential at the deep atoms of each side, so that it includes any band bending in the first 1 to 2 nm. The barrier for holes changes by as much the other way. A barrier lies between the Fermi level and a band edge of bulk Ge, and is negative where the Fermi level is in that band. H was also tried in place of Ge or Ni, with DFT only where the potential put that near the lowest. Sites that replace different atoms are compared at the chemical potentials that the crystals Ge and NiGe set.", "warnings": ["HSE06 had a coarse k-mesh here, on which other contacts' shifts were up to about 0.1 eV off.", "In r²SCAN the fit leaves NiGe under a mean tension of 3.5 GPa, which can move a misfitting dopant's energy there by tenths of an eV from a relaxed film's.", "Some of these results are doubtful; see the notes after them."], "dopant_density_in_1e14_per_cm2": 1.55, "segregation_energy_eV": {"from the interior of Ge": {"r2SCAN": -1.48, "HSE06": -1.59}, "from the interior of NiGe": {"r2SCAN": -0.59, "HSE06": -0.58}}, "electron_barrier_shift_eV": {"r2SCAN": -0.07, "HSE06": -0.09}, "lowest_site_at_the_interface": {"relaxed_in": "r2SCAN", "place": "the interface", "sort": "as an interstitial", "height_over_the_boundary_A": 0.7, "neighbours": "2 Ni at 1.58 to 1.62 Å"}, "partition_energy_eV": {"inside NiGe less inside Ge": {"r2SCAN": -0.89, "HSE06": -1.01}}, "barriers_eV": {"r2SCAN": {"clean": {"for electrons": 0.35, "for holes": 0.01}, "doped": {"for electrons": 0.28, "for holes": 0.08}}, "HSE06": {"clean": {"for electrons": 0.61, "for holes": 0.13}, "doped": {"for electrons": 0.52, "for holes": 0.22}}}, "at_a_lower_density_in_r2SCAN": {"dopant_density_in_1e14_per_cm2": 0.78, "segregation_energy_eV": {"from the interior of Ge": -1.42, "from the interior of NiGe": -0.56}, "electron_barrier_shift_eV": -0.04, "neighbours_at_the_interface": "2 Ni at 1.58 to 1.63 Å"}, "sites": [{"relaxed_in": "r2SCAN", "place": "the interior of Ge", "sort": "as an interstitial", "height_over_the_boundary_A": -15.0, "neighbours": "2 Ge at 1.68 Å", "counts_as_the_interface": false, "energy_eV": {"r2SCAN": 1.48, "HSE06": 1.59}, "raises_the_upper_ends_levels_against_the_lowers_by_eV": {"r2SCAN": 0.6}}, {"relaxed_in": "r2SCAN", "place": "the interface", "sort": "as an interstitial", "height_over_the_boundary_A": -1.5, "neighbours": "1 Ni at 1.59 Å", "counts_as_the_interface": true, "energy_eV": {"r2SCAN": 0.16}, "electron_barrier_shift_eV": {"r2SCAN": -0.1}}, {"relaxed_in": "r2SCAN", "place": "the interface", "sort": "as an interstitial", "height_over_the_boundary_A": -0.5, "neighbours": "2 Ge at 1.71 to 1.73 Å", "counts_as_the_interface": true, "energy_eV": {"r2SCAN": 0.18}, "electron_barrier_shift_eV": {"r2SCAN": -0.1}}, {"relaxed_in": "r2SCAN", "place": "the interface", "sort": "as an interstitial", "height_over_the_boundary_A": 0.5, "neighbours": "1 Ni at 1.60 Å and 1 Ge at 1.75 Å", "counts_as_the_interface": true, "energy_eV": {"r2SCAN": 0.11, "HSE06": 0.15}, "electron_barrier_shift_eV": {"r2SCAN": -0.02, "HSE06": -0.02}}, {"relaxed_in": "r2SCAN", "place": "the interface", "sort": "as an interstitial", "height_over_the_boundary_A": 0.7, "neighbours": "2 Ni at 1.58 to 1.62 Å", "counts_as_the_interface": true, "energy_eV": {"r2SCAN": 0.0, "HSE06": 0.0}, "electron_barrier_shift_eV": {"r2SCAN": -0.07, "HSE06": -0.09}}, {"relaxed_in": "r2SCAN", "place": "the interior of NiGe", "sort": "as an interstitial", "height_over_the_boundary_A": 8.8, "neighbours": "3 Ni at 1.64 to 1.88 Å", "counts_as_the_interface": false, "energy_eV": {"r2SCAN": 0.59, "HSE06": 0.58}}, {"relaxed_in": "r2SCAN", "place": "the interior of NiGe", "sort": "as an interstitial", "height_over_the_boundary_A": 9.1, "neighbours": "3 Ni at 1.64 to 1.91 Å", "counts_as_the_interface": false, "energy_eV": {"r2SCAN": 0.6}}], "change_in_an_electrons_potential_energy": {"about": "In r²SCAN, with the dopant on that lowest site: the median over the other atoms in slices of 4 Å, against the deep atoms of Ge.", "height_over_the_boundary_A": [-29, -26, -22, -19, -14, -10, -6, -2, 2, 6, 10, 14, 17], "eV": [0.0, 0.0, 0.0, 0.0, 0.0, 0.0, -0.01, -0.01, 0.02, 0.06, 0.07, 0.07, 0.07]}, "structures": {"about": "Cartesian positions in Å, both relaxed in r²SCAN. The doped one has the lowest site at the interface, and began from PET-MAD's relaxed structure. Atoms count from 1.", "cell": [[-8.0261, 0.0, 0.0], [-4.013, -8.0261, 0.0], [0.0, 0.0, 61.3178]], "boundary_z": 37.63, "held_atoms": [1, 2, 8, 9, 15, 16, 22, 23, 29, 30, 31, 32, 33, 34, 35, 36, 161, 164, 165, 169, 170, 171, 172, 173, 174, 175, 176], "clean": ["Ge -8.327 -8.018 7.884", "Ge -7.975 -6.011 9.213", "Ge -1.960 -1.998 10.627", "Ge -6.022 -8.018 12.041", "Ge -8.028 -4.005 13.458", "Ge -8.022 -1.999 14.876", "Ge -6.016 -6.011 16.294", "Ge -4.314 -8.018 7.884", "Ge -3.962 -6.011 9.213", "Ge -5.973 -1.998 10.627", "Ge -10.035 -8.018 12.041", "Ge -4.015 -4.005 13.458", "Ge -4.009 -1.999 14.876", "Ge -10.029 -6.011 16.294", "Ge -4.315 -4.005 7.884", "Ge -3.962 -1.998 9.213", "Ge -9.986 -6.011 10.627", "Ge -2.009 -4.005 12.041", "Ge -8.028 -8.018 13.458", "Ge -8.022 -6.012 14.875", "Ge -2.003 -1.999 16.295", "Ge -8.328 -4.005 7.884", "Ge -7.975 -1.998 9.213", "Ge -5.973 -6.011 10.627", "Ge -6.022 -4.005 12.041", "Ge -4.015 -8.018 13.458", "Ge -4.009 -6.012 14.875", "Ge -6.016 -1.999 16.295", "H -9.834 -8.018 7.622", "H -7.677 -8.018 6.501", "H -11.690 -8.018 6.501", "H -5.821 -8.017 7.622", "H -5.822 -4.005 7.623", "H -3.665 -4.005 6.501", "H -9.835 -4.005 7.624", "H -7.679 -4.005 6.500", "Ge -6.015 -4.005 17.713", "Ge -4.008 -8.018 19.131", "Ge -4.008 -6.013 20.551", "Ge -6.014 -1.999 21.969", "Ge -10.027 -8.019 23.389", "Ge -4.007 -4.003 24.806", "Ge -4.011 -2.003 26.234", "Ge -10.023 -6.007 27.647", "Ge -1.994 -4.003 29.072", "Ge -8.004 -8.020 30.460", "Ge -2.002 -4.006 17.713", "Ge -8.022 -8.018 19.131", "Ge -8.021 -6.012 20.551", "Ge -2.001 -1.997 21.968", "Ge -6.014 -8.020 23.393", "Ge -8.021 -4.004 24.802", "Ge -8.017 -2.002 26.226", "Ge -6.014 -6.004 27.632", "Ge -6.019 -4.021 29.079", "Ge -4.020 -8.000 30.472", "Ge -6.015 -8.018 17.712", "Ge -8.022 -4.006 19.133", "Ge -8.021 -1.998 20.549", "Ge -6.015 -6.014 21.972", "Ge -6.013 -4.005 23.386", "Ge -4.005 -8.019 24.811", "Ge -4.002 -6.007 26.223", "Ge -6.019 -2.006 27.660", "Ge -10.029 -8.014 29.065", "Ge -4.002 -4.009 30.489", "Ge -10.028 -8.018 17.712", "Ge -4.009 -4.006 19.133", "Ge -4.008 -1.998 20.549", "Ge -10.028 -6.012 21.971", "Ge -2.002 -4.002 23.385", "Ge -8.023 -8.022 24.812", "Ge -8.023 -6.008 26.220", "Ge -1.996 -2.002 27.644", "Ge -6.009 -8.009 29.038", "Ge -8.023 -4.017 30.513", "Ge -8.034 -6.051 31.919", "Ge -1.992 -2.015 33.305", "Ge -2.011 0.002 34.707", "Ge -7.992 -3.668 36.175", "Ge -8.164 -0.377 36.301", "Ge -4.005 -6.008 31.919", "Ge -6.003 -1.899 33.290", "Ge -6.072 -0.025 34.925", "Ge -4.024 -4.022 35.978", "Ge -3.429 -2.050 37.419", "Ge -3.994 -1.988 31.882", "Ge -10.035 -6.097 33.370", "Ge -9.957 -4.063 34.710", "Ge -7.950 -7.972 36.207", "Ge -7.044 -6.281 37.838", "Ge -8.019 -1.973 31.887", "Ge -6.021 -5.994 33.326", "Ge -6.053 -3.903 34.651", "Ge -4.537 -5.991 37.373", "Ni -3.204 -5.627 39.341", "Ni -7.289 -4.038 38.423", "Ni -4.328 -7.911 38.760", "Ni -4.584 -1.475 39.584", "Ge -2.176 -1.241 39.582", "Ge -4.894 -3.820 39.074", "Ge -9.565 -4.264 38.578", "Ge -6.861 -1.760 38.917", "Ni -7.002 -0.674 40.966", "Ni -7.122 -7.166 40.094", "Ni -8.598 -2.871 40.408", "Ni -4.529 -4.414 41.367", "Ge -10.191 -4.484 41.231", "Ge -4.729 -6.772 40.774", "Ge -9.454 -7.114 40.092", "Ge -6.961 -4.830 40.625", "Ni -6.887 -3.663 42.636", "Ni -2.888 -2.164 41.725", "Ni -8.452 -5.973 42.143", "Ni -4.403 -7.430 43.036", "Ge -10.069 -7.528 42.881", "Ge -8.555 -1.749 42.454", "Ge -5.249 -2.107 41.848", "Ge -6.780 -7.850 42.342", "Ni -2.790 -5.189 43.443", "Ge -5.151 -5.120 43.577", "Ni -8.927 -2.122 37.745", "Ni -6.776 -6.695 44.350", "Ni -4.292 -0.951 43.841", "Ni -8.276 -2.455 44.701", "Ge -5.925 -2.504 44.584", "Ge -8.430 -4.795 44.142", "Ge -2.634 -2.848 44.004", "Ni -2.655 -1.679 46.018", "Ni -6.696 -0.182 45.124", "Ni -4.187 -3.954 45.522", "Ni -8.161 -5.463 46.401", "Ge -5.807 -5.525 46.289", "Ge -8.330 -7.805 45.856", "Ge -1.021 -0.128 45.258", "Ge -10.541 -5.875 45.690", "Ni -2.521 -4.713 47.698", "Ni -6.574 -3.202 46.813", "Ni -4.065 -6.998 47.196", "Ni -4.039 -0.470 48.115", "Ge -1.688 -0.535 47.999", "Ge -4.190 -2.807 47.545", "Ge -8.928 -3.136 46.936", "Ge -6.416 -0.868 47.391", "Ni -10.414 -7.730 49.405", "Ni -6.454 -6.233 48.504", "Ni -7.957 -1.975 48.898", "Ni -3.908 -3.528 49.793", "Ge -9.568 -3.552 49.637", "Ge -4.073 -5.838 49.193", "Ge -8.797 -6.158 48.640", "Ge -6.293 -3.890 49.076", "Ni -6.317 -2.745 51.091", "Ni -2.323 -1.271 50.255", "Ni -7.833 -4.985 50.593", "Ni -3.788 -6.484 51.423", "Ge -9.451 -6.551 51.407", "Ge -7.968 -0.801 50.918", "Ge -4.679 -1.190 50.347", "Ge -6.164 -6.933 50.762", "Ni -6.199 -5.740 52.740", "Ni -2.194 -4.256 51.807", "Ni -7.706 -8.019 52.254", "Ni -7.701 -1.494 53.126", "Ge -5.348 -1.563 53.013", "Ge -7.874 -3.815 52.664", "Ge -4.553 -4.171 52.068", "Ge -1.996 -1.959 52.549", "Ni -2.071 -0.742 54.432", "Ni -10.135 -7.265 53.550", "Ni -3.611 -3.020 53.935", "Ni -7.586 -4.522 54.818", "Ge -5.234 -4.591 54.704", "Ge -7.746 -6.860 54.256", "Ge -4.461 -7.197 53.663", "Ge -9.975 -4.928 54.111"], "doped": ["Ge -8.327 -8.018 7.794", "Ge -7.975 -6.011 9.124", "Ge -1.960 -1.994 10.540", "Ge -6.024 -8.012 11.956", "Ge -8.031 -3.996 13.376", "Ge -8.027 -1.989 14.796", "Ge -6.021 -5.998 16.217", "Ge -4.314 -8.018 7.795", "Ge -3.962 -6.011 9.124", "Ge -5.973 -1.994 10.540", "Ge -10.037 -8.012 11.957", "Ge -4.018 -3.996 13.376", "Ge -4.014 -1.989 14.796", "Ge -10.034 -5.998 16.217", "Ge -4.315 -4.005 7.795", "Ge -3.962 -1.998 9.124", "Ge -9.986 -6.007 10.540", "Ge -2.011 -3.999 11.956", "Ge -8.031 -8.009 13.376", "Ge -8.027 -6.001 14.796", "Ge -2.008 -1.985 16.218", "Ge -8.328 -4.005 7.795", "Ge -7.975 -1.998 9.124", "Ge -5.973 -6.007 10.540", "Ge -6.024 -3.999 11.956", "Ge -4.018 -8.009 13.376", "Ge -4.014 -6.001 14.796", "Ge -6.021 -1.985 16.218", "H -9.834 -8.018 7.532", "H -7.677 -8.018 6.411", "H -11.690 -8.018 6.411", "H -5.821 -8.017 7.532", "H -5.822 -4.005 7.533", "H -3.665 -4.005 6.411", "H -9.835 -4.005 7.534", "H -7.679 -4.004 6.411", "Ge -6.022 -3.991 17.638", "Ge -4.015 -7.999 19.059", "Ge -4.016 -5.993 20.481", "Ge -6.024 -1.975 21.901", "Ge -10.038 -7.995 23.324", "Ge -4.018 -3.974 24.742", "Ge -4.024 -1.974 26.175", "Ge -10.038 -5.977 27.587", "Ge -2.010 -3.973 29.015", "Ge -8.017 -7.979 30.401", "Ge -2.009 -3.991 17.638", "Ge -8.029 -7.999 19.059", "Ge -8.029 -5.993 20.482", "Ge -2.010 -1.973 21.900", "Ge -6.025 -7.996 23.327", "Ge -8.032 -3.976 24.740", "Ge -8.030 -1.974 26.167", "Ge -6.028 -5.971 27.571", "Ge -6.037 -3.989 29.023", "Ge -4.037 -7.966 30.423", "Ge -6.022 -8.003 17.637", "Ge -8.029 -3.987 19.060", "Ge -8.029 -1.978 20.479", "Ge -6.023 -5.991 21.904", "Ge -6.024 -3.981 23.321", "Ge -4.016 -7.992 24.748", "Ge -4.016 -5.977 26.161", "Ge -6.032 -1.974 27.603", "Ge -10.045 -7.980 29.010", "Ge -4.020 -3.979 30.432", "Ge -10.035 -8.003 17.637", "Ge -4.016 -3.987 19.061", "Ge -4.017 -1.978 20.479", "Ge -10.037 -5.989 21.904", "Ge -2.012 -3.977 23.320", "Ge -8.034 -7.995 24.749", "Ge -8.036 -5.981 26.159", "Ge -2.010 -1.971 27.587", "Ge -6.022 -7.974 28.980", "Ge -8.043 -3.982 30.461", "Ge -8.049 -6.015 31.871", "Ge -2.030 -1.980 33.259", "Ge -2.042 0.043 34.663", "Ge -7.993 -3.530 36.107", "Ge -8.200 -0.434 36.221", "Ge -4.022 -5.973 31.873", "Ge -6.018 -1.862 33.222", "Ge -6.108 0.001 34.864", "Ge -4.024 -3.971 35.953", "Ge -3.434 -2.022 37.411", "Ge -4.013 -1.951 31.814", "Ge -10.049 -6.057 33.324", "Ge -9.962 -4.027 34.672", "Ge -7.990 -7.980 36.158", "Ge -7.274 -6.318 37.892", "Ge -8.049 -1.939 31.840", "Ge -6.039 -5.949 33.285", "Ge -6.048 -3.849 34.604", "Ge -4.809 -5.838 37.382", "Ni -3.149 -5.685 39.285", "Ni -7.253 -4.040 38.358", "Ni -4.240 -7.840 38.586", "Ni -4.551 -1.508 39.587", "Ge -2.142 -1.251 39.575", "Ge -4.856 -3.826 39.102", "Ge -9.525 -4.261 38.541", "Ge -6.839 -1.770 38.904", "Ni -6.978 -0.711 40.962", "Ni -7.084 -7.196 40.103", "Ni -8.564 -2.890 40.382", "Ni -4.476 -4.479 41.354", "Ge -10.143 -4.511 41.213", "Ge -4.700 -6.824 40.741", "Ge -9.396 -7.151 40.213", "Ge -6.929 -4.831 40.609", "Ni -6.859 -3.692 42.641", "Ni -2.852 -2.196 41.719", "Ni -8.404 -5.989 42.150", "Ni -4.375 -7.456 43.018", "Ge -10.038 -7.549 42.901", "Ge -8.532 -1.779 42.444", "Ge -5.213 -2.154 41.854", "Ge -6.747 -7.886 42.351", "Ni -2.765 -5.217 43.430", "Ge -5.124 -5.146 43.573", "Ni -8.943 -2.096 37.746", "Ni -6.749 -6.717 44.347", "Ni -4.271 -0.978 43.841", "Ni -8.255 -2.471 44.696", "Ge -5.902 -2.531 44.588", "Ge -8.406 -4.811 44.147", "Ge -2.611 -2.874 44.000", "Ni -2.632 -1.701 46.011", "Ni -6.672 -0.205 45.129", "Ni -4.162 -3.980 45.520", "Ni -8.141 -5.483 46.402", "Ge -5.786 -5.545 46.289", "Ge -8.304 -7.825 45.856", "Ge -0.997 -0.147 45.252", "Ge -10.517 -5.896 45.688", "Ni -2.502 -4.729 47.694", "Ni -6.556 -3.223 46.813", "Ni -4.043 -7.017 47.195", "Ni -4.020 -0.487 48.117", "Ge -1.671 -0.550 47.998", "Ge -4.170 -2.824 47.542", "Ge -8.908 -3.152 46.935", "Ge -6.394 -0.888 47.394", "Ni -10.401 -7.743 49.404", "Ni -6.442 -6.246 48.503", "Ni -7.942 -1.988 48.898", "Ni -3.896 -3.540 49.792", "Ge -9.557 -3.562 49.636", "Ge -4.059 -5.850 49.190", "Ge -8.783 -6.173 48.641", "Ge -6.278 -3.904 49.079", "Ni -6.311 -2.752 51.091", "Ni -2.313 -1.282 50.254", "Ni -7.823 -4.992 50.594", "Ni -3.779 -6.491 51.422", "Ge -9.442 -6.557 51.406", "Ge -7.961 -0.807 50.916", "Ge -4.668 -1.201 50.349", "Ge -6.155 -6.940 50.764", "Ni -6.199 -5.740 52.740", "Ni -2.188 -4.263 51.805", "Ni -7.699 -8.025 52.256", "Ni -7.701 -1.494 53.126", "Ge -5.348 -1.563 53.013", "Ge -7.873 -3.817 52.663", "Ge -4.547 -4.176 52.068", "Ge -1.993 -1.965 52.551", "Ni -2.071 -0.742 54.432", "Ni -10.135 -7.265 53.550", "Ni -3.611 -3.020 53.936", "Ni -7.586 -4.522 54.818", "Ge -5.234 -4.591 54.704", "Ge -7.746 -6.860 54.256", "Ge -4.461 -7.197 53.663", "Ge -9.975 -4.928 54.112", "H -10.957 -6.919 38.317"]}, "notes_on_the_results": {"warnings": ["In r²SCAN the Fermi level of the clean cell lies at or past a band edge of Ge. Carriers then limit the shift, which depends on the method's gap and the slab's thickness."]}, "run_times": ["r²SCAN relaxation in our DFT code, 37 runs (176 to 177 atoms): 536 to 1,762 s each on 16 vCPUs (AMD EPYC).", "search of the dopant's sites with the learned potential PET-MAD (176 atoms): 730 s on 16 vCPUs (Intel Xeon).", "r²SCAN single point in our DFT code, 12 runs (2 to 177 atoms): 5 to 328 s each on 16 vCPUs (AMD EPYC).", "r²SCAN relaxation in our DFT code, 2 runs (177 atoms): 578 to 1,532 s each on 32 vCPUs (AMD EPYC).", "run in our DFT code that needed a larger machine (177 atoms): 2,344 s on 32 vCPUs (AMD EPYC).", "r²SCAN relaxation in our DFT code, 5 runs (177 to 353 atoms): 459 to 1,652 s each on 60 vCPUs (Intel Xeon).", "run in our DFT code that needed a larger machine (177 atoms): 1,314 s on 16 vCPUs (AMD EPYC).", "r²SCAN single point in our DFT code, 13 runs (176 to 353 atoms): 300 to 1,322 s each on 32 vCPUs (AMD EPYC).", "HSE06 single point in our DFT code, 10 runs (176 to 177 atoms): 431 to 719 s each on 32 vCPUs (AMD EPYC).", "r²SCAN band edges of a bulk crystal in our DFT code, 2 runs (2 atoms): 6 to 7 s each on 16 vCPUs (AMD EPYC).", "HSE06 band edges of a bulk crystal in our DFT code (2 atoms): 9 s on 16 vCPUs (AMD EPYC)."]}